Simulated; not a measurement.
{"formula": "TaN", "space_group": "Fm-3m", "property": "relaxed structure and formation energy", "method": {"name": "r²SCAN", "program": "our DFT code", "known_error": "On compounds other than oxides and halides in our tests, it missed measured formation enthalpies by 0.06 eV per atom and volumes by 1.6% on average."}, "notes": ["A learned potential took the relaxation's first steps, and DFT finished it. No distortion of lower symmetry was looked for, except any that an order of spins or orbitals brings, so the crystal may be unstable against one.", "The values with spin–orbit coupling rest on a further run, with no atom moved. All the others leave it out. In our tests on six compounds, our DFT code and VASP differed by 0.01 eV per atom on average in the coupling's effect on the formation energy.", "The hull is built from a list of measured and predicted phases of these elements, in the same method. Most of those were relaxed by a learned potential and then loosely by DFT, which in a few left the potential's cell as it was.", "In our tests the cohesive energies of 22 transition metals missed by 0.4 eV per atom on average, and a compound carries its elements' errors in proportion.", "The states at the Fermi level are averaged over about 0.1 eV.", "The formation energy is relative to bcc Ta and N₂ molecules."], "values": {"formation_energy_eV_per_atom": -0.962, "energy_above_hull_meV_per_atom": 397, "cohesive_energy_eV_per_atom": 7.33, "band_gap_eV": 0.0, "states_at_fermi_level_per_eV_per_atom": 0.37, "unenhanced_sommerfeld_coefficient_mJ_per_K2_per_mol_of_atoms": 0.86, "density_g_per_cm3": 15.24, "volume_Å3_per_atom": 10.62, "magnetic_order": "none", "formation_energy_with_spin_orbit_eV_per_atom": -0.951, "band_gap_with_spin_orbit_eV": 0.0, "states_at_fermi_level_with_spin_orbit_per_eV_per_atom": 0.36, "dimensions_of_bonding": 3, "is_polar": false, "nearest_neighbours_Å": {"Ta–N": 2.2}, "neighbours": {"Ta": "6 N at 2.20 Å and 12 Ta at 3.11 Å [TaN₆ octahedron]", "N": "6 Ta at 2.20 Å"}, "lowest_mixture_of_other_formulas": [{"formula": "Ta5N6", "space_group": "P6_3/mcm", "share_of_atoms": 0.786, "formation_energy_eV_per_atom": -1.309, "structure_is_from": "the Materials Project"}, {"formula": "Ta2N", "space_group": "P-31m", "share_of_atoms": 0.214, "formation_energy_eV_per_atom": -1.035, "structure_is_from": "the Materials Project"}], "energy_above_that_mixture_meV_per_atom": 289}, "measured": ["Measured: band gap 0 eV (NaCl type, a metal, no gap).", "Measured on TaN (hexagonal, P-62m): cohesive energy 7.8 eV per atom (atomization enthalpy at 298 K, thermochemical cycle).", "Measured: density 15.6 g/cm³ (δ, fcc).", "Measured on TaN (phase not stated): formation enthalpy -252 kJ/mol (298 K).", "Measured on TaN (hexagonal): formation enthalpy -251 kJ/mol (298 K).", "Measured on TaN (hexagonal): formation enthalpy -251 kJ/mol, or -1.3 eV/atom (298 K).", "Measured on TaN (P6/mmm): volume 11.31 Å³/atom (diffraction)."], "structure": {"cell": {"a": 4.396}, "sites": [["Ta", "4a", 0, 0, 0], ["N", "4b", 0.5, 0.5, 0.5]], "relaxed_in": "r²SCAN", "before_relaxation": {"source": "a calculated one from the Materials Project", "space_group": "Fm-3m", "cell": {"a": 4.423}, "sites": [["Ta", "4a", 0, 0, 0], ["N", "4b", 0.5, 0.5, 0.5]]}}, "notes_on_the_results": {"notes": ["The crystal lies 397 meV per atom above another structure of this formula, a measured one (COD 2106407) in space group P-62m. That structure has a formation energy of −1.359 eV per atom and 11.4 Å³ per atom, and is listed with 6 atoms in its primitive cell. On its own mesh of k-points, that structure's gap is zero in r²SCAN.", "No lower state came from starting with parallel spins."]}, "run_times": {"relaxation_and_ground_state": ["Our DFT code, r²SCAN single point, 4 runs (2 atoms): from 2 s (432 k-points, spin-polarised) to 6 s (14×14×14 k-mesh, spin-polarised, light settings) on 4 vCPUs, summing to 14 s.", "Our DFT code, r²SCAN relaxation, 2 runs (2 atoms, 4 steps): 5 s (16×16×16 k-mesh) and 22 s (21×21×21 k-mesh) on 4 vCPUs.", "Our DFT code, r²SCAN single point with band energies (2 atoms, 2,000 k-points, bands at 298 k-points): 2 s on 4 vCPUs (AMD EPYC).", "Our DFT code, r²SCAN single point with density of states (2 atoms, 19×19×19 k-mesh): 4 s on 4 vCPUs (AMD EPYC).", "Our DFT code, r²SCAN+SOC single point with density of states (2 atoms, 19×19×19 k-mesh): 10 s on 4 vCPUs (AMD EPYC).", "Together these used 3.8 vCPU-minutes."]}}